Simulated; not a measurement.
{"formula": "NaFeTiTe3", "space_group": "P-1", "property": "magnetic ordering temperature, exchange couplings and magnons", "method": {"name": "r²SCAN linear response, with a classical Monte Carlo", "program": "The DFT code and UppASD 6.0.2"}, "notes": ["These values belong to the calculated collinear order, which may well not be the real one, and another order would have others.", "The spins are turned slightly, with all the electrons free to relax, and the energy is mapped on E = −Σ J e·e over pairs of unit vectors, so a positive J favours parallel spins.", "The model leaves out anisotropy, which can hold a collinear order against a small gain.", "The Curie–Weiss temperature is much rougher than an ordering temperature, and can have the wrong sign where couplings compete.", "A coupling's neighbours are the number of such pairs that an atom of its first site has, on average.", "An element's sites are numbered as they come in the structure.", "The values leave out spin–orbit coupling.", "The remaining notes are on the crystal's structure and ground state.", "r²SCAN's large moments can open a gap in a chalcogenide or pnictide of Fe, Co or Ni that is really a metal, as FeSe is, though a real gap may also be over twice as wide.", "r²SCAN can choose the wrong magnetic order, or give one to a crystal that really has none.", "r²SCAN puts the magnetic metals Cr, Fe and Co too low in energy beside many of their compounds, so this crystal's energy above the hull may be too high."], "caution": "Some of these results are doubtful; see the notes after them.", "values": {"neel_temperature_K": 147, "mean_field_temperature_K": 984, "curie_weiss_temperature_K": 288, "model_keeps_the_order": false, "magnon_bandwidth_meV": null, "mean_spins_with_what_they_induce_μB": {"Fe1": 3.29, "Fe2": 3.14, "Ti2": 0.4, "Ti1": 0.42}, "chief_couplings": [{"pair": "Fe1–Fe1", "distance_Å": 2.49, "neighbours": 1, "spins": "parallel", "J_meV": 178.2}, {"pair": "Fe1–Fe2", "distance_Å": 2.77, "neighbours": 1, "spins": "parallel", "J_meV": 41.2}, {"pair": "Fe1–Fe2", "distance_Å": 3.62, "neighbours": 1, "spins": "parallel", "J_meV": 15.1}, {"pair": "Fe1–Fe2", "distance_Å": 4.3, "neighbours": 1, "spins": "opposed", "J_meV": -26.8}, {"pair": "Fe2–Ti1", "distance_Å": 2.88, "neighbours": 1, "spins": "opposed", "J_meV": -76.9}, {"pair": "Fe2–Ti1", "distance_Å": 8.83, "neighbours": 1, "spins": "opposed", "J_meV": 0.38}, {"pair": "Fe2–Ti1", "distance_Å": 8.83, "neighbours": 1, "spins": "opposed", "J_meV": -0.03}, {"pair": "Fe1–Ti1", "distance_Å": 3.02, "neighbours": 1, "spins": "opposed", "J_meV": -48.3}, {"pair": "Fe2–Ti2", "distance_Å": 3.12, "neighbours": 1, "spins": "opposed", "J_meV": -71.8}, {"pair": "Fe2–Fe2", "distance_Å": 3.29, "neighbours": 1, "spins": "opposed", "J_meV": -41.7}, {"pair": "Ti2–Ti2", "distance_Å": 4.31, "neighbours": 1, "spins": "parallel", "J_meV": 5.6}]}, "structure": {"cell": {"a": 7.902, "b": 8.421, "c": 10.83, "alpha": 71.27, "beta": 69.33, "gamma": 89.58}, "sites": [["Na", "2i", 0.0035, 0.2383, 0.233], ["Na", "2i", 0.4912, 0.7564, 0.7684], ["Fe", "2i", 0.1512, 0.071, 0.9106], ["Fe", "2i", 0.2959, 0.906, 0.1095], ["Ti", "2i", 0.0365, 0.2956, 0.6809], ["Ti", "2i", 0.4369, 0.6839, 0.3361], ["Te", "2i", 0.101, 0.7287, 0.0369], ["Te", "2i", 0.1849, 0.4358, 0.3709], ["Te", "2i", 0.1911, 0.9175, 0.3595], ["Te", "2i", 0.3083, 0.0871, 0.6489], ["Te", "2i", 0.3083, 0.5553, 0.6355], ["Te", "2i", 0.4001, 0.2366, 0.9585]], "relaxed_in": "r²SCAN", "starting_structure": "a calculated one from the Open Quantum Materials Database"}, "ground_state": {"method": "r²SCAN", "program": "dft", "energy_above_hull_meV_per_atom": 14, "magnetic_order": "antiferromagnetic", "kind_of_order_is_decided_in_this_method": null}, "notes_on_the_results": {"notes": ["In this calculation it is an insulator, with a gap of 0.29 eV. That is judged on a k-mesh, between whose points so narrow a gap may close. The moment on Te1 (0.13 μB) counts as induced, and not as a spin. Induced moments are by Hirshfeld's partitioning.", "All of one atom's couplings add up to: Fe1 +315, Fe2 +284, Ti2 +88.5, Ti1 +117 meV. In such a sum each counts as positive where it favours this order. The model fades them out between 7 and 14 Å, and each sum is of the faded ones, though the chief couplings are given whole. In the model, parallel spins lie 121 meV per spin above this order, with the structure held.", "Cooled in UppASD, the model ends in another collinear order, 0.54 meV per spin below this order. That gain is 0.5% of the cooled state's energy. In that state the Ti2–Ti2 pairs at 4.31 Å that are parallel in this order have a mean cosine of −1.00, and the Fe1–Ti1 pairs at 7.76 Å that are opposed in this order have a mean cosine of +1.00.", "In a classical Monte Carlo (UppASD) the cooled state orders at 147 K, against 984 K in mean field. That state isn't the collinear order that was calculated, but is nearly level with it and has no net moment either, so its temperatures are taken for the crystal's. In one direction its order has next to no stiffness, since its layers or chains are hardly coupled or since couplings cancel, and a lone layer or chain of such spins never quite orders. So the Monte Carlo's figure is only an estimate: the temperature at which the order spreads across the finite sample that was simulated, or across one of its layers. Whether and where the real crystal orders would depend on its anisotropy and on quantum fluctuations, which are left out.", "The response is on a k-mesh of 27 points, with a smearing of 0.05 eV.", "With the same couplings, quantum spins that all had one S would have mean-field and Curie–Weiss temperatures (S + 1)/S times as large as these classical ones. But the model's moments differ in size, and if the real spins do too, no such factor holds.", "For Cr, Mn, Fe and Ni, r²SCAN's couplings are usually too strong (judging by Alaei et al., arXiv:2504.15764). Classical spins order too low, which partly hides that in the temperature.", "The remaining notes are on the crystal's structure and ground state.", "Whether the kind of order is decided isn't given, since it didn't pass our checks.", "The crystal's relaxation began in space group P2_1/m with 12 atoms in the primitive cell, and didn't keep that symmetry.", "The ground state's band edges weren't searched for again with spin–orbit coupling, so its gap with that may be too wide."]}, "run_times": {"this_property": ["r²SCAN single point (48 atoms, 18 k-points, spin-polarised, light settings): 13 s on 16 vCPUs (AMD EPYC).", "r²SCAN single point with exchange couplings (48 atoms, 3×3×3 k-mesh, spin-polarised): 4.7 min on 60 vCPUs (Intel Xeon).", "UppASD, classical Heisenberg Monte Carlo temperature scan with the model's ground state (16 spins and 1,130 couplings per cell, supercells of some thousands of spins): 2.5 min on 2 vCPUs (AMD EPYC).", "Together these used 4.8 vCPU-hours."]}}